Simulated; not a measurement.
{"formula": "LaZrRh", "space_group": "P4/nmm", "property": "relaxed structure and formation energy", "method": {"name": "r²SCAN", "program": "dft", "known_error": "On alloys and other crystals with few anions or none in our tests, it missed measured formation enthalpies by 0.05 eV per atom and volumes by 1.5% on average. Its competing phases and elements may have used any of our builds. Put on one zero, their energies agreed within 0.13 meV per atom in nine of ten, but about one magnetic run in fifty ended in another state."}, "notes": ["A learned potential took the relaxation's first steps, and DFT finished it. No distortion of lower symmetry was looked for, except any that an order of spins or orbitals brings, so the crystal may be unstable against one.", "The hull is built from a list of measured and predicted phases of these elements, in the same method. Most of those were relaxed by a learned potential and then loosely by DFT, which in a few left the potential's cell as it was.", "In our tests the cohesive energies of 22 transition metals missed by 0.4 eV per atom on average, and a compound carries its elements' errors in proportion.", "The states at the Fermi level are averaged over about 0.1 eV.", "The formation energy is relative to double hcp La, ω-Zr (lower in r²SCAN than its usual form) and fcc Rh.", "Our list of phases has no other structure of this formula, so none was compared."], "structure": {"origin_choice": 2, "cell": {"a": 4.727, "c": 6.637}, "sites": [["La", "2c", 0.25, 0.25, 0.3829], ["Zr", "2a", 0.75, 0.25, 0], ["Rh", "2c", 0.25, 0.25, 0.8064]], "relaxed_in": "r²SCAN", "before_relaxation": {"source": "a calculated one from the Open Quantum Materials Database", "space_group": "P4/nmm", "origin_choice": 2, "cell": {"a": 4.722, "c": 6.687}, "sites": [["La", "2c", 0.25, 0.25, 0.3793], ["Zr", "2a", 0.75, 0.25, 0], ["Rh", "2c", 0.25, 0.25, 0.8046]]}}, "values": {"formation_energy_eV_per_atom": -0.63, "energy_above_hull_meV_per_atom": 0, "cohesive_energy_eV_per_atom": 5.65, "band_gap_eV": 0.0, "states_at_fermi_level_per_eV_per_atom": 0.97, "unenhanced_sommerfeld_coefficient_mJ_per_K2_per_mol_of_atoms": 2.29, "density_g_per_cm3": 7.46, "volume_Å3_per_atom": 24.72, "magnetic_order": "none", "dimensions_of_bonding": 3, "is_polar": false, "nearest_neighbours_Å": {"Zr–Rh": 2.69, "La–Rh": 2.81}, "neighbours": {"La": "5 Rh (1 at 2.81 and 4 at 3.57 Å), 4 Zr at 3.47 Å and 4 La at 3.69 Å", "Zr": "4 Rh at 2.69 Å, 4 Zr at 3.34 Å and 4 La at 3.47 Å [distorted cuboctahedron]", "Rh": "4 Zr at 2.69 Å and 5 La (1 at 2.81 and 4 at 3.57 Å)"}, "lowest_mixture_of_other_formulas": [{"formula": "La7Rh3", "space_group": "P6_3mc", "share_of_atoms": 0.476, "formation_energy_eV_per_atom": -0.572, "structure_is_from": "the Materials Project"}, {"formula": "Zr2Rh", "space_group": "I4/mmm", "share_of_atoms": 0.429, "formation_energy_eV_per_atom": -0.591, "structure_is_by_analogy": true}, {"formula": "ZrRh", "space_group": "Pnma", "share_of_atoms": 0.095, "formation_energy_eV_per_atom": -0.871, "structure_is_from": "the Materials Project"}], "energy_above_that_mixture_meV_per_atom": -22}, "notes_on_the_results": {"notes": ["The Zr₂Rh in the mixture lies 7 meV per atom below a measured form, which is in space group I4/mcm (COD 1524522).", "The relaxed crystal is itself among the listed phases, one from OQMD.", "No lower state came from starting with parallel or opposed spins."]}, "run_times": {"relaxation_and_ground_state": ["The learned potential PET-MAD, first guess at the structure, which DFT may not use (6 atoms): 11 s on 4 vCPUs (Intel Xeon).", "r²SCAN single point, 18 runs: from 7 s (6 atoms, 216 k-points, light settings) to 33 s (12 atoms, 128 k-points, spin-polarised, light settings) on 4 vCPUs (AMD EPYC), summing to 5.0 min.", "r²SCAN relaxation (6 atoms, 256 k-points, 6 steps): 20 s on 4 vCPUs (AMD EPYC).", "r²SCAN single point with band energies (6 atoms, 294 k-points, bands at 157 k-points): 13 s on 4 vCPUs (AMD EPYC).", "Together these used 23 vCPU-minutes."]}}